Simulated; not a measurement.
{"formula": "KCaF3", "space_group": "Pnma", "property": "band gap", "method": {"name": "HSE06, without phonons or spin–orbit coupling, but for the values that name the coupling", "program": "dft"}, "notes": ["Coordinates of k are in the reciprocal axes of the conventional cell."], "caution": "The crystal's structure or ground state is in some doubt; see the notes after the results.", "values": {"band_gap_eV": 8.96, "gap_type": "indirect, but nearly direct", "valence_top_at": "zone-boundary point k = (0.5, 0, 0.5)", "conduction_bottom_at": "Γ", "least_direct_gap_eV": 8.99, "least_direct_gap_at": "Γ", "band_gap_with_spin_orbit_eV": 8.96}, "measured": ["Measured: band gap 10.86 eV."], "structure": {"cell": {"a": 6.227, "b": 8.697, "c": 6.113}, "sites": [["K", "4c", 0.0422, 0.25, 0.4891], ["Ca", "4a", 0, 0, 0], ["F", "4c", 0.4719, 0.25, 0.5831], ["F", "8d", 0.2096, 0.5443, 0.708]], "relaxed_in": "r²SCAN", "starting_structure": "a calculated one from the Materials Project"}, "ground_state": {"method": "r²SCAN", "program": "dft", "energy_above_hull_meV_per_atom": 1, "band_gap_eV": 7.66, "magnetic_order": "none"}, "notes_on_the_results": {"notes": ["Spin–orbit coupling doesn't change the gap in r²SCAN on this structure, and so is taken not to change HSE06's.", "The remaining notes are on the crystal's structure and ground state.", "Learned potentials relaxed some other structures of this formula and put them higher, and DFT didn't calculate them, so one may still be lower."], "on_the_method": {"known_error": "In our tests on 19 halides to which it gave over 6 eV, HSE06 was 2 eV narrower than the measured gap on average."}}, "run_times": {"this_property": ["HSE06 single point with band energies (20 atoms, 3×3×3 k-mesh, bands at 8 k-points): 53 s on 16 vCPUs (Intel Xeon).", "r²SCAN+SOC single point with band energies (20 atoms, 36 k-points, with a search for the band edges over many further k-points): 15 s on 16 vCPUs (AMD EPYC).", "Together these used 18 vCPU-minutes.", "Of these, the runs added for a study of the band edges with spin–orbit coupling (methods run: r²SCAN+SOC) used 4.0 vCPU-minutes.", "A calculation may also rest on runs that weren't added for it."]}}